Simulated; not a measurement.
{"formula": "MgSc2Nb3N6", "space_group": "C2/m", "property": "plasma frequency and Fermi velocity", "method": {"name": "r²SCAN", "program": "The DFT code and BoltzTraP2 26.3.1", "known_error": "In our tests on 28 metals, its plasma frequencies missed the measured ones by 13% in the median and were mostly too high, most of all in the magnets Fe and FeSn, at 1.7 and 2.6 times the measured."}, "notes": ["BoltzTraP2 interpolated the bands from 3554 irreducible k-points. The sums over the Fermi surface are at 300 K, without spin–orbit coupling. The plasma frequency is Drude's, unscreened. All electrons are taken to have one mean free path λ, which isn't calculated. Correlations that make electrons heavier are left out."], "structure": {"cell": {"a": 13.756, "b": 3.101, "c": 6.273, "beta": 105.4}, "sites": [["Mg", "2a", 0, 0, 0], ["Sc", "4i", 0.3363, 0, 0.6736], ["Nb", "2c", 0, 0, 0.5], ["Nb", "4i", 0.3428, 0, 0.1846], ["N", "4i", 0.1694, 0, 0.0717], ["N", "4i", 0.1694, 0, 0.5816], ["N", "4i", 0.4998, 0, 0.2432]], "relaxed_in": "r²SCAN", "starting_structure": "a calculated one from the Alexandria database"}, "values": {"plasma_frequency_eV": 3.32, "rms_fermi_velocity_1e5_m_per_s": 4.16, "resistivity_times_mean_free_path_1e-16_ohm_m2": 21.5, "lowest_plasma_frequency_eV": 2.01, "highest_plasma_frequency_eV": 4.67, "resistivity_times_mean_free_path_along_best_axis_1e-16_ohm_m2": 12.3, "resistivity_times_mean_free_path_along_worst_axis_1e-16_ohm_m2": 39.4}, "ground_state": {"method": "r²SCAN", "program": "dft", "energy_above_hull_meV_per_atom": 110, "magnetic_order": "none"}, "notes_on_the_results": {"notes": ["The plasma frequency is 4.67 eV along b, 2.67 at 2° from c and 2.01 at 2° from the normal to the bc plane, with a root mean square of 3.32. On their own k-mesh, these sums have 0.26 states per eV and atom at the Fermi level.", "The resistivity times λ is 12.3 × 10⁻¹⁶ Ω m² along b, 30.3 at 26° from c and 39.4 at 15° from [101], with a harmonic mean of 21.5."]}, "run_times": {"this_property": ["r²SCAN single point with band energies, 8 runs (12 atoms, 405 k-points): from 8 s (bands at 168 k-points) to 40 s (bands at 1,777 k-points) on 16 vCPUs, summing to 2.3 min.", "BoltzTraP2, band interpolation and Boltzmann transport, 3 runs (12 atoms, 5 bands): from 3 s (168 irreducible k-points) to 8 s (1,171 irreducible k-points) on 4 vCPUs (AMD EPYC), summing to 14 s.", "BoltzTraP2, band interpolation and Boltzmann transport (12 atoms, 5 bands, 3,554 irreducible k-points): 30 s on 32 vCPUs (AMD EPYC).", "Together these used 53 vCPU-minutes."]}}